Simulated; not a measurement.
{"formula": "Pb2B2S5", "space_group": "P4_12_12", "property": "elastic stiffness", "method": {"name": "r²SCAN, from the stresses under strains of about 1% with the atoms relaxed, at 0 K", "program": "dft", "known_error": "In our tests of r²SCAN on semiconductors and insulators without moments, the bulk modulus was typically 6% from the measured one (167 crystals), and the shear modulus 4%, mostly too high (57)."}, "notes": ["The constants are the independent ones, in Voigt's notation, with x along a and y in the plane of a and b.", "The first three moduli are a polycrystal's, as Hill's means of Reuss's and Voigt's bounds, and they give the sound speeds and the Debye temperature. The hydrostatic bulk modulus is a single crystal's, in the limit of zero pressure. The minimum conductivity is Cahill's estimate of what vibrations alone would carry in the same solid fully disordered, at high temperature, and isn't the crystal's.", "An elastically stable crystal can still have unstable vibrations.", "The values leave out spin–orbit coupling.", "The remaining notes are on the crystal's structure and ground state.", "Without spin–orbit coupling, the gap in r²SCAN of a compound of Pb, Bi or Po can be far wider than the real one, as it is in PbTe and Bi₂Te₃.", "With spin–orbit coupling a gap in r²SCAN is usually too narrow, so it needn't be nearer the real one than the gap without."], "caution": "The crystal's structure or ground state is in some doubt; see the notes after the results.", "structure": {"cell": {"a": 9.702, "c": 15.662}, "sites": [["Pb", "8b", 0.0491, 0.3537, 0.0876], ["Pb", "8b", 0.0575, 0.7663, 0.07], ["B", "8b", 0.068, 0.0942, 0.8157], ["B", "8b", 0.0741, 0.7718, 0.8192], ["S", "4a", 0.4016, 0.4016, 0], ["S", "4a", 0.7356, 0.7356, 0], ["S", "8b", 0.066, 0.934, 0.6098], ["S", "8b", 0.0717, 0.2515, 0.8885], ["S", "8b", 0.0737, 0.6157, 0.8955], ["S", "8b", 0.0947, 0.235, 0.2517]], "relaxed_in": "r²SCAN", "starting_structure": "a calculated one from the Materials Project"}, "values": {"bulk_modulus_GPa": 41.7, "shear_modulus_GPa": 19.2, "young_modulus_GPa": 49.9, "poisson_ratio": 0.3, "elastically_stable": true, "elastic_constants_GPa": {"C11": 76.4, "C12": 32.3, "C13": 24.1, "C33": 64.1, "C44": 15.0, "C66": 22.5}, "density_g_per_cm3": 5.37, "hydrostatic_bulk_modulus_GPa": 41.3, "bulk_modulus_bounds_GPa": [41.3, 42.0], "shear_modulus_bounds_GPa": [18.8, 19.6], "universal_anisotropy_index": 0.23, "bulk_over_shear_modulus": 2.17, "young_moduli_along_x_y_z_GPa": [59.3, 59.3, 53.4], "linear_compressibilities_along_x_y_z_per_TPa": [6.89, 6.89, 10.4], "longitudinal_sound_speed_km_per_s": 3.54, "transverse_sound_speed_km_per_s": 1.89, "mean_sound_speed_km_per_s": 2.11, "debye_temperature_K": 230, "minimum_lattice_thermal_conductivity_W_per_m_K": 0.54}, "measured": ["Measured on Pb2B2S5 (tetragonal): density 5.4 g/cm³ (directly measured, not X-ray).", "Measured on Pb2B2S5 (monoclinic): density 5.75 g/cm³ (X-ray density)."], "ground_state": {"method": "r²SCAN", "program": "dft", "energy_above_hull_meV_per_atom": 0, "magnetic_order": "none"}, "notes_on_the_results": {"notes": ["The remaining notes are on the crystal's structure and ground state.", "The ground state's band edges weren't searched for again with spin–orbit coupling, so its gap with that may be too wide."]}, "run_times": {"this_property": ["r²SCAN relaxation in a fixed cell for the elastic constants, 5 runs (72 atoms, 18 k-points): from 85 s (4 steps) to 3.6 min (7 steps) on 16 vCPUs (Intel Xeon), summing to 14 min."]}}